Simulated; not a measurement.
{"formula": "Ce2Si7", "space_group": "Cmmm", "property": "plasma frequency and Fermi velocity", "method": {"name": "r²SCAN", "program": "The DFT code and BoltzTraP2 26.3.1", "known_error": "In our tests on 28 metals, its plasma frequencies missed the measured ones by 13% in the median and were mostly too high, most of all in the magnets Fe and FeSn, at 1.7 and 2.6 times the measured."}, "notes": ["BoltzTraP2 interpolated the bands from 1596 irreducible k-points. The sums over the Fermi surface are at 300 K, without spin–orbit coupling. The plasma frequency is Drude's, unscreened. All electrons are taken to have one mean free path λ, which isn't calculated. Correlations that make electrons heavier are left out.", "Where Ce's 4f states lie at the Fermi level, their correlation can make the real velocity and plasma frequency far lower.", "The remaining notes are on the crystal's structure and ground state.", "r²SCAN leaves the 4f electron of trivalent Ce at the Fermi level, which can make an insulator a metal. A partly filled 4f shell has several states in r²SCAN, and a calculation can end in one that is up to 0.1 eV per atom above the lowest."], "structure": {"cell": {"a": 7.061, "b": 9.903, "c": 4.445}, "sites": [["Ce", "4i", 0, 0.2951, 0], ["Si", "2c", 0.5, 0, 0.5], ["Si", "4g", 0.1796, 0, 0], ["Si", "8q", 0.1909, 0.1312, 0.5]], "relaxed_in": "r²SCAN", "starting_structure": "a calculated one from the Materials Project"}, "values": {"plasma_frequency_eV": 3.89, "rms_fermi_velocity_1e5_m_per_s": 3.67, "resistivity_times_mean_free_path_1e-16_ohm_m2": 13.0, "lowest_plasma_frequency_eV": 3.56, "highest_plasma_frequency_eV": 4.26, "resistivity_times_mean_free_path_along_best_axis_1e-16_ohm_m2": 11.0, "resistivity_times_mean_free_path_along_worst_axis_1e-16_ohm_m2": 15.7}, "ground_state": {"method": "r²SCAN", "program": "dft", "energy_above_hull_meV_per_atom": 150, "magnetic_order": "none"}, "notes_on_the_results": {"notes": ["The plasma frequency is 4.26 eV along c, 3.80 along a and 3.56 along b, with a root mean square of 3.89. On their own k-mesh, these sums have 0.74 states per eV and atom at the Fermi level.", "The resistivity times λ is 11.0 × 10⁻¹⁶ Ω m² along c, 13.0 along a and 15.7 along b, with a harmonic mean of 13.0."]}, "run_times": {"this_property": ["r²SCAN single point with band energies (9 atoms, 288 k-points, bands at 92 k-points): 30 s on 4 vCPUs (AMD EPYC).", "r²SCAN single point with band energies, 6 runs (9 atoms, 288 k-points): from 11 s (bands at 237 k-points) to 38 s (bands at 1,596 k-points) on 16 vCPUs (AMD EPYC), summing to 1.7 min.", "BoltzTraP2, band interpolation and Boltzmann transport, 4 runs (9 atoms, 9 bands): from 7 s (92 irreducible k-points) to 23 s (1,596 irreducible k-points) on 4 vCPUs (AMD EPYC), summing to 47 s.", "Together these used 32 vCPU-minutes."]}}